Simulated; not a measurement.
{"formula": "LaGeN2", "space_group": "C2/c", "property": "Bader charges", "method": {"name": "r²SCAN, with Bader's analysis of the density", "program": "our DFT code", "known_error": "In our tests on over 100 crystals, our DFT code's and VASP's mean charges of an element differed by 0.01 e in the median, and by about 0.3 e at most, in perchlorates, where our DFT code's match a calculation with all the electrons."}, "notes": ["Sites are numbered by element in the order of the structure's list, and are given only where an element's atoms differ by 0.05 e or more.", "A Bader charge is not an oxidation state: in a salt it's usually smaller, and in an alloy it also counts how the atoms share the space.", "Our own script averages the atoms' charges, and gives any maximum of the density on a bond between two like atoms of a non-metal or metalloid to those atoms.", "The remaining notes are on the crystal's structure and ground state.", "The gap in r²SCAN is typically 20 to 30% too narrow, by our tests."], "caution": "The crystal's structure or ground state is in some doubt; see the notes after the results.", "values": {"mean_charges_e": {"La": 1.93, "Ge": 1.43, "N": -1.68}, "charges_of_unlike_sites_e": {"Ge1": 0.92, "Ge2": 1.93}, "mean_basin_volumes_Å3": {"La": 20.7, "Ge": 13.1, "N": 15.2}}, "structure": {"cell": {"a": 13.992, "b": 6.973, "c": 12.274, "beta": 121.07}, "sites": [["La", "8f", 0.1391, 0.0663, 0.4662], ["La", "8f", 0.1464, 0.3971, 0.1579], ["Ge", "8f", 0.0924, 0.1504, 0.6988], ["Ge", "8f", 0.1009, 0.4487, 0.8853], ["N", "4e", 0, 0.3964, 0.25], ["N", "4e", 0, 0.9668, 0.25], ["N", "8f", 0.0218, 0.2956, 0.9399], ["N", "8f", 0.1917, 0.333, 0.832], ["N", "8f", 0.1909, 0.403, 0.5287]], "relaxed_in": "r²SCAN", "starting_structure": "a calculated one from the Alexandria database"}, "ground_state": {"method": "r²SCAN", "program": "our DFT code", "energy_above_hull_meV_per_atom": 64, "magnetic_order": "none"}, "notes_on_the_results": {"notes": ["The remaining notes are on the crystal's structure and ground state.", "The crystal's relaxation moved far from the starting structure."]}, "run_times": {"this_property": ["Our DFT code, r²SCAN single point with Bader charges (32 atoms, 81 k-points): 29 s on 16 vCPUs (Intel Xeon)."]}}